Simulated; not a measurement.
{"formula": "C16H32N8O4PtS4", "space_group": "P-1", "property": "band gap", "method": {"name": "HSE06, without phonons or spin–orbit coupling, but for the values that name the coupling", "program": "dft", "known_error": ""}, "notes": ["If this gap lies between the filled and the empty d levels of Pt, excitations within that shell can absorb light far below it.", "The change that spin–orbit coupling makes to the gap is from HSE06 made self-consistent with it.", "Coordinates of k are in the reciprocal axes of the conventional cell."], "values": {"band_gap_eV": 3.59, "gap_type": "direct", "valence_top_at": "zone-boundary point k = (0.5, 0.5, 0)", "conduction_bottom_at": "zone-boundary point k = (0.5, 0.5, 0)", "least_direct_gap_eV": 3.59, "band_gap_with_spin_orbit_eV": 3.62, "least_direct_gap_with_spin_orbit_eV": 3.62}, "structure": {"cell": {"a": 8.515, "b": 9.171, "c": 9.339, "alpha": 85.15, "beta": 67.47, "gamma": 65.72}, "sites": [["N", "2i", 0.0843, 0.8871, 0.6377], ["N", "2i", 0.1481, 0.6072, 0.8702], ["N", "2i", 0.2613, 0.0183, 0.4859], ["N", "2i", 0.4635, 0.4921, 0.8129], ["H", "2i", 0.0224, 0.1124, 0.2623], ["H", "2i", 0.0101, 0.4874, 0.8281], ["H", "2i", 0.0259, 0.7068, 0.8979], ["H", "2i", 0.0855, 0.6828, 0.5617], ["H", "2i", 0.1629, 0.7957, 0.4085], ["H", "2i", 0.1913, 0.3632, 0.8909], ["H", "2i", 0.2232, 0.2588, 0.4532], ["H", "2i", 0.2478, 0.421, 0.6985], ["H", "2i", 0.2669, 0.6253, 0.1967], ["H", "2i", 0.3117, 0.6801, 0.5048], ["H", "2i", 0.3024, 0.9458, 0.3881], ["H", "2i", 0.2995, 0.4619, 0.3156], ["H", "2i", 0.3748, 0.1534, 0.5507], ["H", "2i", 0.3825, 0.4239, 0.112], ["H", "2i", 0.4484, 0.1104, 0.3472], ["H", "2i", 0.465, 0.3797, 0.8091], ["Pt", "1a", 0, 0, 0], ["C", "2i", 0.144, 0.0029, 0.6231], ["C", "2i", 0.1503, 0.4612, 0.8194], ["C", "2i", 0.1662, 0.7549, 0.521], ["C", "2i", 0.3017, 0.6221, 0.8576], ["C", "2i", 0.3304, 0.1424, 0.4585], ["C", "2i", 0.3655, 0.0864, 0.058], ["C", "2i", 0.3619, 0.504, 0.2038], ["C", "2i", 0.4794, 0.9262, 0.0898], ["O", "2i", 0.2031, 0.1888, 0.1293], ["O", "2i", 0.4515, 0.8395, 0.2], ["S", "2i", 0.0683, 0.1366, 0.7797], ["S", "2i", 0.3019, 0.8028, 0.8943]], "relaxed_in": "r²SCAN+rVV10", "starting_structure": "a measured one from the Crystallography Open Database"}, "ground_state": {"method": "r²SCAN+rVV10", "program": "dft", "energy_above_hull_meV_per_atom": 168, "band_gap_eV": 2.44, "band_gap_with_spin_orbit_eV": 2.46, "magnetic_order": "none"}, "notes_on_the_results": {"notes": ["The valence bands are as high at a point near k = (0.58, 0.33, 0.08), to within 0.01 eV."]}, "run_times": {"this_property": ["HSE06 single point with band energies (65 atoms, 12 k-points, bands at 6 k-points): 33 s on 32 vCPUs (Intel Xeon).", "HSE06 single point with band energies (65 atoms, 8 k-points, bands at 2 k-points): 22 s on 16 vCPUs (AMD EPYC).", "HSE06+SOC single point with band energies (65 atoms, 8 k-points, bands at 2 k-points): 3.6 min on 32 vCPUs (Intel Xeon).", "Together these used 2.3 vCPU-hours."]}}